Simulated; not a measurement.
{"series": "A surface atom desorbs with its end groups (the surface: bare GaSb(110); the earlier steps: 3 × X₂ on one Ga; what leaves with it: X₃; the atom: Ga)", "what_changes": "the halogen X", "about": "These values are gathered from the members' own records, and the series may have further members that aren't given here. A pair of members is compared in the methods that have both. The methods disagree on it if two put it in opposite orders, each by more than any stated margin, and it's otherwise too close to tell if one is within that margin. Signs are counted likewise. A percentage is null where the mean size is within the margin. Agreement between methods doesn't show that they're right.", "quantities": [{"quantity": "the largest rise on the whole way from the reactants to the products, any desorption included, in eV", "methods_and_checks": ["Plane-wave PAW DFT on slabs in the DFT code, with no zero-point terms. A learned potential proposed the structures, r²SCAN+rVV10 converged them, and any other method is a single point on those. This sort of step hasn't been checked against measurements. Where 17 saddles from the same search were set against experiments, mostly for small molecules on silicon and metals, r²SCAN+rVV10's energy from the gas was off by 0.38 eV on average (70% of their mean size), and too low in 16. RPBE has no dispersion term, so can put a state that dispersion binds, as it does a large adsorbed molecule, far too high. The methods' agreement is therefore also counted without it."], "agreement": {"margin": 0.03, "all methods but RPBE": {"on_each_pair's_order": {"agree": 1, "disagree": 0}}, "all methods": {"on_each_pair's_order": {"agree": 1, "disagree": 0}}, "HSE06-D3(BJ) against r²SCAN+rVV10": {"on_each_pair's_order": {"agree": 1, "disagree": 0}, "mean_difference": 0.01, "mean_absolute_difference_as_percent_of_the_mean_size": 10.9}, "rev-vdW-DF2 against r²SCAN+rVV10": {"on_each_pair's_order": {"agree": 1, "disagree": 0}, "mean_difference": -0.24, "mean_absolute_difference_as_percent_of_the_mean_size": 13.7}, "RPBE against r²SCAN+rVV10": {"on_each_pair's_order": {"agree": 1, "disagree": 0}, "mean_difference": -1.06, "mean_absolute_difference_as_percent_of_the_mean_size": 60.6}}}, {"quantity": "the reaction energy, in eV"}]}